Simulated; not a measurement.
{"formula": "YPt2Cu3", "space_group": "P6/mmm", "property": "relaxed structure and formation energy", "method": {"name": "r²SCAN", "program": "our DFT code", "known_error": "On alloys and other crystals with few anions or none in our tests, it missed measured formation enthalpies by 0.05 eV per atom and volumes by 1.5% on average. Its competing phases and elements may have used any of our builds. Put on one zero, their energies agreed within 0.13 meV per atom in nine of ten, but about one magnetic run in fifty ended in another state."}, "notes": ["A learned potential took the relaxation's first steps, and DFT finished it. No distortion of lower symmetry was looked for, except any that an order of spins or orbitals brings, so the crystal may be unstable against one.", "The values with spin–orbit coupling rest on a further run, with no atom moved. All the others leave it out. In our tests on six compounds, our DFT code and VASP differed by 0.01 eV per atom on average in the coupling's effect on the formation energy.", "The hull is built from a list of measured and predicted phases of these elements, in the same method. Most of those were relaxed by a learned potential and then loosely by DFT, which in a few left the potential's cell as it was.", "In our tests the cohesive energies of 22 transition metals missed by 0.4 eV per atom on average, and a compound carries its elements' errors in proportion.", "The states at the Fermi level are averaged over about 0.1 eV.", "The formation energy is relative to hcp Y (ferromagnetic in r²SCAN, unlike the real metal; the moments lower that metal by about 40 meV per Y atom), fcc Pt and fcc Cu.", "Our list of phases has no other structure of this formula, so none was compared."], "values": {"formation_energy_eV_per_atom": -0.591, "energy_above_hull_meV_per_atom": 17, "cohesive_energy_eV_per_atom": 5.12, "band_gap_eV": 0.0, "states_at_fermi_level_per_eV_per_atom": 0.27, "unenhanced_sommerfeld_coefficient_mJ_per_K2_per_mol_of_atoms": 0.63, "density_g_per_cm3": 11.63, "volume_Å3_per_atom": 15.93, "magnetic_order": "none", "formation_energy_with_spin_orbit_eV_per_atom": -0.573, "band_gap_with_spin_orbit_eV": 0.0, "states_at_fermi_level_with_spin_orbit_per_eV_per_atom": 0.27, "dimensions_of_bonding": 3, "is_polar": false, "nearest_neighbours_Å": {"Cu–Cu": 2.55, "Pt–Cu": 2.59, "Y–Pt": 2.94}, "neighbours": {"Y": "6 Pt at 2.94 Å and 12 Cu at 3.32 Å", "Pt": "6 Cu at 2.59 Å, 3 Y at 2.94 Å and 3 Pt at 2.94 Å", "Cu": "4 Cu at 2.55 Å, 4 Pt at 2.59 Å and 4 Y at 3.32 Å [icosahedron]"}, "lowest_mixture_of_other_formulas": [{"formula": "YPt2", "space_group": "Cmcm", "share_of_atoms": 0.5, "formation_energy_eV_per_atom": -1.216, "structure_is_from": "our own calculations"}, {"formula": "Cu", "share_of_atoms": 0.5}], "energy_above_that_mixture_meV_per_atom": 17}, "structure": {"cell": {"a": 5.095, "c": 4.253}, "sites": [["Y", "1a", 0, 0, 0], ["Pt", "2c", "1/3", "2/3", 0], ["Cu", "3g", 0.5, 0, 0.5]], "relaxed_in": "r²SCAN", "before_relaxation": {"source": "a calculated one from the Alexandria database", "space_group": "P6/mmm", "cell": {"a": 5.121, "c": 4.335}, "sites": [["Y", "1a", 0, 0, 0], ["Pt", "2c", "1/3", "2/3", 0], ["Cu", "3g", 0.5, 0, 0.5]]}}, "notes_on_the_results": {"notes": ["The YPt₂ in the mixture lies 45 meV per atom below a measured form, which is in space group Fd-3m (COD 2310882).", "The relaxed crystal is itself among the listed phases, one from OQMD.", "No lower state came from starting with parallel spins.", "Its electrons could fill whole bands, but these overlap the next by at least 1.14 eV."]}, "run_times": {"relaxation_and_ground_state": ["The learned potential PET-MAD, first guess at the structure, which DFT may not use (6 atoms): 16 s on 4 vCPUs (AMD EPYC).", "Our DFT code, r²SCAN single point, 5 runs (6 atoms): from 7 s (392 k-points, light settings) to 14 s (1,200 k-points) on 4 vCPUs (AMD EPYC), summing to 49 s.", "Our DFT code, r²SCAN relaxation (6 atoms, 576 k-points, 5 steps): 13 s on 4 vCPUs (AMD EPYC).", "Our DFT code, r²SCAN relaxation (6 atoms, 1,200 k-points, 4 steps): 8 s on 16 vCPUs (AMD EPYC).", "Our DFT code, r²SCAN single point with band energies (6 atoms, 576 k-points, bands at 209 k-points): 12 s on 4 vCPUs (AMD EPYC).", "Our DFT code, r²SCAN single point with density of states (6 atoms, 252 k-points, 2,016-point k-mesh for the density of states): 11 s on 4 vCPUs (AMD EPYC).", "Our DFT code, r²SCAN+SOC single point with density of states (6 atoms, 252 k-points, 2,016-point k-mesh for the density of states): 16 s on 16 vCPUs (AMD EPYC).", "Together these used 13 vCPU-minutes."]}}